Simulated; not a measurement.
{"formula": "LaGd3O4Cl4", "space_group": "Amm2", "property": "relaxed structure and formation energy", "method": {"name": "r²SCAN", "program": "dft", "known_error": "On oxides and halides in our tests, it missed measured formation enthalpies by 0.07 eV per atom and volumes by 1% on average. Its competing phases and elements may have used any of our builds. Put on one zero, their energies agreed within 0.13 meV per atom in nine of ten, but about one magnetic run in fifty ended in another state."}, "notes": ["A learned potential took the relaxation's first steps, and DFT finished it. No distortion of lower symmetry was looked for, except any that an order of spins or orbitals brings, so the crystal may be unstable against one.", "The hull is built from a list of measured and predicted phases of these elements, in the same method. Most of those were relaxed by a learned potential and then loosely by DFT, which in a few left the potential's cell as it was.", "A label such as Gd1 counts that element's sites, in the structure's order.", "Our list of phases has no other structure of this formula, so none was compared.", "The relaxed crystal is itself among the listed phases, one from the Materials Project.", "The gap in r²SCAN is typically 20 to 30% too narrow, by our tests.", "r²SCAN can choose the wrong magnetic order, or give one to a crystal that really has none."], "caution": "Some of these results are doubtful; see the notes after them.", "structure": {"cell": {"a": 3.976, "b": 7.954, "c": 13.685}, "sites": [["La", "2a", 0, 0, 0], ["Gd", "2a", 0, 0, 0.4911], ["Gd", "4e", 0.5, 0.2499, 0.8249], ["O", "2b", 0.5, 0, 0.408], ["O", "2b", 0.5, 0, 0.9073], ["O", "4d", 0, 0.2454, 0.4075], ["Cl", "2a", 0, 0, 0.2262], ["Cl", "2a", 0, 0, 0.7268], ["Cl", "4e", 0.5, 0.2415, 0.5949]], "relaxed_in": "r²SCAN", "before_relaxation": {"source": "a calculated one from the Materials Project", "space_group": "Amm2", "cell": {"a": 3.986, "b": 7.97, "c": 13.839}, "sites": [["La", "2a", 0, 0, 0], ["Gd", "2a", 0, 0, 0.4914], ["Gd", "4e", 0.5, 0.2498, 0.8255], ["O", "2b", 0.5, 0, 0.4084], ["O", "2b", 0.5, 0, 0.9078], ["O", "4d", 0, 0.246, 0.408], ["Cl", "2a", 0, 0, 0.2256], ["Cl", "2a", 0, 0, 0.7265], ["Cl", "4e", 0.5, 0.2424, 0.5945]]}}, "values": {"formation_energy_eV_per_atom": -3.404, "energy_above_hull_meV_per_atom": 8, "cohesive_energy_eV_per_atom": 6.12, "band_gap_eV": 4.42, "gap_is_direct": false, "least_direct_gap_eV": 4.44, "density_g_per_cm3": 6.26, "volume_Å3_per_atom": 18.03, "magnetic_order": "ferrimagnetic", "kind_of_order_is_decided_in_this_method": false, "net_moment_μB_per_formula_unit": 7.0, "dimensions_of_bonding": 3, "is_polar": true, "nearest_neighbours_Å": {"Gd–O": 2.26, "La–O": 2.36, "La–Cl": 3.1, "Gd–Cl": 3.11}, "neighbours": {"La": "4 O (2 at 2.36 and 2 at 2.39 Å) and 5 Cl (1 at 3.10 and 4 at 3.14 Å) [1 more Cl at 3.74 Å]", "Gd1 and Gd2": "4 O at 2.26 to 2.29 Å and 5 Cl at 3.11 to 3.23 Å [1 more Cl at 3.63 to 3.70 Å]", "O1": "4 Gd at 2.29 Å", "O2": "2 Gd at 2.29 Å and 2 La at 2.36 Å", "O3": "3 Gd (1 at 2.26 and 2 at 2.29 Å) and 1 La at 2.39 Å", "Cl1": "1 La at 3.10 Å and 4 Gd at 3.12 Å", "Cl2": "5 Gd (4 at 3.12 and 1 at 3.23 Å)", "Cl3": "3 Gd (2 at 3.11 and 1 at 3.15 Å) and 2 La at 3.14 Å"}, "shortest_distances_of_other_pairs_Å": {"Gd–Gd": 3.62, "La–Gd": 3.69, "La–La": 3.98}, "lowest_mixture_of_other_formulas": [{"formula": "GdOCl", "space_group": "P4/nmm", "share_of_atoms": 0.75, "formation_energy_eV_per_atom": -3.379, "structure_is_from": "the Materials Project"}, {"formula": "LaOCl", "space_group": "P4/nmm", "share_of_atoms": 0.25, "formation_energy_eV_per_atom": -3.51, "structure_is_from": "the Materials Project"}], "energy_above_that_mixture_meV_per_atom": 8}, "notes_on_the_results": {"notes": ["Through its 4 O and 5 Cl, La shares faces with 2 La and 2 Gd, edges with 8 Gd, and corners with 4 Gd. Through its 4 O and 5 Cl, Gd1 shares faces with 2 La and 2 Gd, edges with 8 Gd, and corners with 4 La. Through its 4 O and 5 Cl, Gd2 shares faces with 4 Gd, edges with 4 La and 4 Gd, and corners with 4 Gd.", "The formation energy is relative to double hcp La, ferromagnetic hcp Gd, O₂ molecules and Cl₂ molecules.", "The magnetic order is undecided, since the lowest states are too close to rank with confidence.", "The band gap runs from the top of the valence bands at Γ in the majority spin to the bottom of the conduction bands at Γ in the other. The least direct gap within one spin lies at Γ."]}, "run_times": {"relaxation_and_ground_state": ["r²SCAN single point, 14 runs (spin-polarised): from 21 s (12 atoms, 48 k-points, light settings) to 81 s (12 atoms, 168 k-points) on 4 vCPUs (Intel Xeon), summing to 8.6 min.", "r²SCAN single point, 4 runs (24 atoms, spin-polarised): from 10 s (24 k-points, light settings) to 13 s (84 k-points) on 16 vCPUs, summing to 45 s.", "r²SCAN relaxation (12 atoms, 54 k-points, spin-polarised, 5 steps): 25 s on 16 vCPUs (Intel Xeon).", "r²SCAN single point with band energies, 2 runs (12 atoms, 168 k-points, spin-polarised): 15 s (bands at 21 k-points) and 19 s (bands at 56 k-points) on 16 vCPUs.", "Together these used 62 vCPU-minutes."]}}